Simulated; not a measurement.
{"property": "capture of carriers at a defect's level", "host": "α-Al₂O₃", "formula": "Al2O3", "space_group": "R-3c", "defect": "Y on a site of Al next to Y on a site of Al", "symbol": "Y_Al–Y_Al", "level": "(+1/0)", "series": ["Capture at the levels of Y_Al–Y_Al in α-Al₂O₃", "Capture at the (+1/0) level of Y_Al in α-Al₂O₃, alone and with a neighbouring defect"], "method": "Every value is calculated by DFT, and not measured, in our plane-wave PAW DFT code. Each is under its method's name: the screened hybrid HSE06; DD-r²SCAN, which is r²SCAN with a share of 1/ε∞ = 0.322 of unscreened exact exchange; the middle-range hybrid HISS; or plain r²SCAN, whose gap is too narrow. The cell has 190 sites, on r²SCAN's lattice, with one mean-value k-point and smooth cutoffs centred on 510 eV (HSE06 and HISS) and 540 eV (DD-r²SCAN and r²SCAN). Each charge's start came from a search of many sites, shapes and spins in r²SCAN and HSE06, on an earlier build. HSE06 relaxed those starts. To find two states that a downhill path joins, one charge's structure is then given the other charge and relaxed. Each method relaxed both states at those spins, and followed each along the line through the minima, with closed shells kept unpolarised. Lower electronic states were searched for at both minima's structures, and not at the other points. The points take a looser SCF tolerance than the default, which moved a test's energy by under 0.2 meV. Where the carrier leaves its orbital on the defect, the difference of the two curves is extended as a straight line. Levels have Kumagai and Oba's correction (Phys. Rev. B 89, 195205), and count from that method's own band edges. The ions beyond the cell are added, as a second vibration that a point charge displaces, to the relaxation energies, Huang–Rhys factors, light, barriers and cross-sections. Cross-sections follow Alkauskas, Yan and Van de Walle (Phys. Rev. B 90, 075202), on each method's anharmonic curves. All take HSE06's electron–phonon coupling with the bands within 26 meV of the edge, uncorrected for the cell's charge, and a point charge's Sommerfeld factor at HSE06's harmonic mean mass. That analysis is by our own code. There is no spin–orbit coupling, dispersion term, vibrational entropy or narrowing of the gap by vibrations.", "lab_check": {"result": "This kind missed most of the marks that were set before it was compared with measurements. Only its levels passed. The figures are HSE06's, mostly for Si, Ge and GaN, and no gate oxide or silicon nitride was checked.", "levels": "Passed in HSE06 and DD-r²SCAN, and missed in the other two. 55 of 57 were found, and missed by 0.13 eV on average (10% of the gap), and by up to 0.67. DD-r²SCAN's missed by 0.13, HISS's by 0.18 and r²SCAN's by 0.28. Differences within a host missed by 0.14 eV, which is 90% of their mean size, though those over 0.2 eV had the right sign in 93% of pairs. The only three in oxides (Ga₂O₃ and ZnO) were all about 0.4 eV too shallow (34 to 71% of their depth). HSE06's gaps of GaN and AlN are 8% too narrow, and the other hybrids' 5 to 16% too wide. Oxides' gaps may be further off.", "relaxation_energies": "Missed. 20 were too large by 0.17 eV on average (53% of the measured mean), as an offset and not a factor, and the other hybrids' were larger still. In GaN about 0.07 eV of that comes from how the measured ones are defined. Changes within a host were good to 28%, and those over 0.1 eV had the right sign in 96% of pairs. Ten phonon energies were 37% too low, largely as they leave out the ions beyond the cell.", "light": "Missed. All 16 energies were too low, by 0.45 eV on average (17%; DD-r²SCAN's missed by 12% and HISS's by 11%) and by up to 1.3 in ZnO, though changes over 0.2 eV within a host all had the right sign. Ten widths in GaN were within 11% on average, but their order was unreliable.", "cross_sections": "Missed badly. 30 of 44 got a value. The 16 that release under three times their relaxation energy were off by a median factor of 10, and by up to 10⁵. The other 14 were off by a median factor of about 6,000, and by up to 10¹⁰ or more, nearly all too low, as were all 7 at attractive centres.", "barriers": "Missed. The cross-sections' own had a value for only 11, which missed by 0.02 eV on average, or as much as their size. Of the 16 classical barriers on the curves, 8 were under 0.1 eV, and the rest were 0.12 to 2.3 eV. So a high barrier or a small cross-section here doesn't show that the real capture is slow."}, "known_error": "A random sample, of 69 levels of 25 defects, was repeated in HSE06 in a cell about twice as large, at one k-point. In gaps over 2 eV the levels moved by 0.3% of the gap on average, the relaxation energies by 1.5% of their mean and the barriers by 5% of theirs. In narrower gaps those were 1.3%, 7% and 27%, the last mostly in a few cases. Cross-sections typically moved under twofold, but at worst by over 10⁵ (in Ge). By the later, fuller set of those repeats, about one in nine distances between the minima, and one in seven Huang–Rhys factors, moved by 10% or more. Searching 26 crossings in all coordinates changed their barriers by about 20% of their mean, and lowered 5 by over 0.1 eV. In a small cell, VASP's HSE06 repeated 172 sums of the two relaxation energies to 0.3% of their mean in the wider gaps, and to 0.5% in the narrower. In one more it ended in another electronic state, and was 55% higher. A barrier that rests on an extended curve is rough. Searching 61 defects again, with three times the random moves, found a lower state at 7 of their 183 stable charges (4%).", "definitions": "Q is the mass-weighted distance along the straight line from the higher charge's minimum (x = 0) to the lower's (x = 1). A charge's relaxation energy is its energy at the other's structure above its own minimum. Its phonon energy is from the cell's curvature along Q about that minimum, and its Huang–Rhys factor counts the phonons in its relaxation. A barrier on the curves is the least classical energy at which the two states meet, with the carrier at its band's edge. Tunnelling or a crossing off the line can make a real activation energy far lower, and a repulsive centre's field adds to it. Marcus's is (released − λ)²/4λ, for the mean relaxation energy λ, where the two are within twofold. A capture is inverted if it releases more than the final charge's relaxation energy. Light's energies are vertical ones, between the level and that band's edge. They're given where they lie in the gap and both charges keep the carrier on the defect, and don't show that it glows. A width is at half height, for a Gaussian. It takes one vibration along the line for all those in the cell, and so is narrower than they would give wherever soft and stiff ones both take part. A cross-section is for direct capture by many phonons alone, into one final structure, and is the coefficient over √(3kT/m), with the density-of-states mass. It leaves out capture through excited or hydrogen-like states, other vibrations, Auger capture and light, so a real one can be far larger. The carrier is taken to be in its band, though many oxides trap holes by themselves. A host's atom between the sites, with an empty site beside it, has sometimes just swung aside by about 1 Å, with its bonds whole. A small v is a vacancy.", "notes_with_values_in_HSE06_unless_they_name_another_method": ["Some of these results are doubtful; see the notes after them."], "band_gap_eV": {"HSE06": 8.11, "DD-r²SCAN": 10.15, "HISS": 9.45, "r²SCAN": 7.15}, "level_above_valence_band_eV": {"HSE06": 0.58, "DD-r²SCAN": 1.56, "HISS": 0.99, "r²SCAN": 0.08}, "distance_between_the_minima_u½Å": {"HSE06": 2.38, "DD-r²SCAN": 2.5, "HISS": 2.5, "r²SCAN": 1.41}, "longest_move_of_an_atom_Å": {"HSE06": 0.18, "DD-r²SCAN": 0.18, "HISS": 0.18, "r²SCAN": 0.1}, "part_of_each_relaxation_energy_from_ions_beyond_the_cell_eV": 0.39, "states": [{"charge": 1, "net_spin_μB": 1, "structure_in_HSE06": "One Y lies 0.35 Å from a 6-fold site of Al, with 8 O at 2.07 to 3.00 Å. One Y lies 0.51 Å from a 6-fold site of Al, with 9 O at 2.03 to 2.88 Å. Those two atoms are 3.56 Å apart.", "relaxation_is_a_rough_one_from_an_extended_curve_in": "HSE06", "relaxation_energy_eV": {"HSE06": 1.03, "DD-r²SCAN": 1.4, "HISS": 1.34}, "phonon_energy_meV": {"HSE06": 34, "DD-r²SCAN": 39, "HISS": 39, "r²SCAN": 27}, "Huang_Rhys_factor": {"HSE06": 22.0, "DD-r²SCAN": 30.0, "HISS": 28.0, "r²SCAN": 8.8}}, {"charge": 0, "net_spin_μB": 0, "structure_in_HSE06": "One Y lies 0.31 Å from a 6-fold site of Al, with 7 O at 2.06 to 3.06 Å. One Y lies 0.34 Å from a 6-fold site of Al, with 8 O at 2.05 to 3.06 Å. Those two atoms are 3.53 Å apart.", "relaxation_energy_eV": {"HSE06": 1.59, "DD-r²SCAN": 1.78, "HISS": 1.79, "r²SCAN": 0.88}, "phonon_energy_meV": {"HSE06": 43, "DD-r²SCAN": 45, "HISS": 45, "r²SCAN": 46}, "Huang_Rhys_factor": {"HSE06": 31.0, "DD-r²SCAN": 34.0, "HISS": 34.0, "r²SCAN": 14.0}}], "electron_capture": {"reaction": "Y_Al–Y_Al(+1) + e⁻ → Y_Al–Y_Al(0)", "centre": "attractive", "energy_released_eV": {"HSE06": 7.53, "DD-r²SCAN": 8.59, "HISS": 8.45, "r²SCAN": 7.07}, "barrier_rests_on_an_extended_curve_in": "r²SCAN", "barrier_on_the_curves_eV": {"HSE06": "over 2.5", "DD-r²SCAN": "over 2.5", "HISS": "over 2.5", "r²SCAN": "over 2.5"}, "Marcus's_barrier_eV": {"HSE06": "over 2.5", "DD-r²SCAN": "over 2.5", "HISS": "over 2.5", "r²SCAN": "over 2.5"}, "emitted_light_eV": {"HSE06": 5.94, "DD-r²SCAN": 6.81, "HISS": 6.67, "r²SCAN": 6.19}, "its_width_at_0_K_eV": {"HSE06": 0.75, "DD-r²SCAN": 0.76, "HISS": 0.76, "r²SCAN": 0.66}, "absorbed_light_that_frees_the_carrier_eV": {"DD-r²SCAN": 9.99}, "doubts_on_the_cross_section": "In HSE06 the capture releases over three times its relaxation energy, where one vibration gives far too little, and other routes usually take over. An attractive centre often captures much faster through its hydrogen-like states.", "direct_multiphonon_cross_section_at_300_K_cm²": {"HSE06": "under 1e-24", "DD-r²SCAN": "under 1e-24", "HISS": "under 1e-24", "r²SCAN": "under 1e-24"}, "in_HSE06": {"coupling_eV_per_u½Å": 0.0058, "coupling_taken_at": "Y_Al–Y_Al(+1)", "Sommerfeld_factor_at_300_K": 10.0}}, "hole_capture": {"reaction": "Y_Al–Y_Al(0) + h⁺ → Y_Al–Y_Al(+1)", "centre": "neutral", "energy_released_eV": {"HSE06": 0.58, "DD-r²SCAN": 1.56, "HISS": 0.99, "r²SCAN": 0.08}, "barrier_rests_on_an_extended_curve_in": "HSE06, DD-r²SCAN and HISS", "barrier_on_the_curves_eV": {"HSE06": 0.06, "DD-r²SCAN": 0.0, "HISS": 0.04}, "Marcus's_barrier_eV": {"HSE06": 0.1, "DD-r²SCAN": 0.0, "HISS": 0.05, "r²SCAN": 0.14}, "emitted_light_eV": {"DD-r²SCAN": 0.15}, "absorbed_light_that_frees_the_carrier_eV": {"HSE06": 2.17, "DD-r²SCAN": 3.34, "HISS": 2.78, "r²SCAN": 0.96}, "direct_multiphonon_cross_section_at_300_K_cm²": {"HSE06": 6.3e-16, "DD-r²SCAN": 3.5e-15, "HISS": 1.1e-15, "r²SCAN": 7.6e-17}, "its_range_among_the_hybrids_in_decades": 0.7, "in_HSE06": {"coupling_eV_per_u½Å": 0.015, "coupling_taken_at": "Y_Al–Y_Al(+1)", "Sommerfeld_factor_at_300_K": 1.0, "coefficient_at_300_K_cm³_per_s": 5e-09, "cross_section_cm²": {"150 K": 7.6e-16, "450 K": 6.1e-16}, "its_activation_energy_near_300_K_eV": 0.0}}, "agreement_between_methods": {"the_level_lies": {"in the gap's lower half": "HSE06, DD-r²SCAN, HISS and r²SCAN"}, "the_lower_barrier_on_the_curves_is": {"the hole's": "HSE06, DD-r²SCAN, HISS and r²SCAN"}, "the_electron's_capture_is": {"inverted": "HSE06, DD-r²SCAN, HISS and r²SCAN"}, "the_hole's_capture_is": {"not inverted": "HSE06, HISS and r²SCAN", "inverted": "DD-r²SCAN"}, "range_of_λ_among_the_hybrids_as_percent_of_its_mean": 19}, "atoms_in_HSE06": {"orbital_that_takes_the_carrier": "By Löwdin's projections at x = 0.5 and one k-point, which can make like atoms differ, it has 44% on O11 (mostly p), 25% on O6 (mostly p) and 6% on O16 (mostly p), and 10% on the half of the atoms that is furthest from the defect.", "bonds_and_near_distances_that_change_most_Å_from_+1_to_0": ["O12–Y2 2.829 → 3.058", "O6–O11 2.22 → 2.44", "O14–Y2 2.885 → 3.074", "O11–Y2 2.510 → 2.322", "Al1–O11 2.008 → 1.829", "O13–Y2 2.883 → 3.032", "O15–Y1 2.998 → 3.093"], "columns": "atom | place at x = 0, in Å from the defect's middle | move to x = 1, in Å | moments at x = 0 and 1, in μB | Bader charges likewise", "nearest_atoms": ["Y1 | -1.15 0.69 -1.17 | -0.06 0.00 -0.03 | 0.02 0.00 | 2.22 2.21", "Y2 | 1.15 -0.69 1.17 | 0.05 0.02 -0.17 | 0.00 0.00 | 2.20 2.21", "O1 | 2.25 -2.37 1.52 | -0.01 0.01 0.01 | 0.00 0.00 | -1.64 -1.65", "O2 | -0.88 -0.74 1.44 | 0.05 -0.02 0.03 | 0.00 0.00 | -1.64 -1.66", "O3 | 2.07 1.12 1.56 | -0.01 0.00 0.01 | 0.00 0.00 | -1.65 -1.66", "O4 | -2.11 2.44 -0.63 | 0.00 0.02 0.01 | 0.00 0.00 | -1.65 -1.65", "O5 | -2.35 -0.92 -0.65 | -0.01 -0.02 0.01 | 0.00 0.00 | -1.65 -1.66", "O6 | 0.91 0.60 -0.65 | -0.13 0.09 -0.04 | 0.27 0.00 | -1.38 -1.58", "O7 | -0.43 -0.59 -2.90 | 0.00 0.00 0.00 | 0.00 0.00 | -1.67 -1.67", "O8 | -0.49 2.04 -2.88 | -0.02 0.02 -0.02 | 0.00 0.00 | -1.67 -1.68", "O9 | -2.73 0.67 -2.86 | -0.03 -0.01 -0.02 | 0.01 0.00 | -1.67 -1.68", "O10 | 0.35 -1.92 -0.71 | -0.03 -0.02 -0.02 | 0.00 0.00 | -1.67 -1.68", "O11 | 2.71 -0.69 -0.80 | 0.02 -0.07 0.06 | 0.55 0.00 | -1.20 -1.68", "O12 | 0.42 -2.08 3.52 | 0.00 -0.03 0.05 | 0.00 0.00 | -1.71 -1.72", "O13 | 2.75 -0.57 3.56 | 0.01 0.01 0.03 | 0.00 0.00 | -1.72 -1.72", "O14 | 0.25 0.68 3.54 | -0.01 0.01 0.04 | 0.00 0.00 | -1.72 -1.72", "O15 | -0.32 2.02 1.38 | -0.01 0.03 0.05 | 0.01 0.00 | -1.71 -1.72", "Al1 | 3.62 -2.17 0.22 | -0.02 0.05 -0.08 | 0.01 0.00 | 2.59 2.59", "Al2 | 3.58 0.79 -1.57 | -0.03 -0.09 0.06 | 0.01 0.00 | 2.59 2.59", "O16 | 4.26 -0.55 -2.84 | 0.03 0.00 -0.02 | 0.04 0.00 | -1.69 -1.72"]}, "curves_in_HSE06": {"columns": "x | Q in u½Å | the cell's energy in eV above its own minimum, of Y_Al–Y_Al(+1) | of Y_Al–Y_Al(0). Brackets mark a point that the curve leaves out, as one charge's electrons are changing their state there or before it, and a dash one that wasn't obtained.", "points": ["-1.69 | -4.02 | 2.612 | 8.108", "-1.25 | -2.99 | 1.409 | 5.770", "-0.84 | -2.00 | 0.611 | 3.881", "-0.43 | -1.03 | 0.157 | 2.396", "0.00 | 0.00 | 0.000 | 1.195", "0.25 | 0.60 | 0.048 | 0.683", "0.50 | 1.19 | 0.181 | 0.309", "0.75 | 1.79 | 0.366 | 0.079", "1.00 | 2.38 | (0.549) | 0.000", "1.34 | 3.18 | (0.793) | 0.149", "1.67 | 3.98 | – | 0.614", "2.00 | 4.77 | – | 1.416", "2.33 | 5.56 | – | 2.620"]}, "host_crystal": {"primitive_cell_Å": ["-4.7596 0.0000 0.0000", "2.3798 -4.1219 0.0000", "-2.3798 1.3740 4.3321"], "supercell_matrix": [[-2, -3, -1], [0, 2, -1], [3, 0, -1]], "nearest_image_Å": 12.7, "means_over_directions_in_r²SCAN": {"optical_permittivity": 3.1, "static_permittivity": 10.1, "mean_longitudinal_optical_phonon_meV": 108}, "masses_of_one_band_and_valley_in_HSE06": {"electron": {"density_of_states": 0.38, "harmonic_mean": 0.38}, "hole": {"density_of_states": 2.1, "harmonic_mean": 0.9}}}, "notes_on_the_results": {"notes_with_values_in_HSE06_unless_they_name_another_method": ["In DD-r²SCAN and HISS the carrier changes its orbital on the defect between the minima. The curves keep to one orbital, so barriers beyond that change are less sure."]}, "run_times": ["HSE06 relaxation and search for lower electronic states in our DFT code, 3 runs (190 atoms): 20 to 24 s each on one H100.", "HSE06 in our DFT code: both charges' relaxations, the points of both curves, and the searches for lower electronic states (190 atoms): 148 s on one H100.", "HSE06 relaxation of the perfect supercell, and band edges in the primitive cell, in our DFT code (190 atoms): 22 s on one H200.", "HSE06 electron–phonon couplings with the band edges in our DFT code (190 atoms): 106 s on one H100.", "DD-r²SCAN in our DFT code: both charges' relaxations, the points of both curves, and the searches for lower electronic states (190 atoms): 260 s on one H100.", "DD-r²SCAN relaxation of the perfect supercell, and band edges in the primitive cell, in our DFT code (190 atoms): 14 s on one H200.", "HISS in our DFT code: both charges' relaxations, the points of both curves, and the searches for lower electronic states (190 atoms): 197 s on one H100.", "HISS relaxation of the perfect supercell, and band edges in the primitive cell, in our DFT code (190 atoms): 28 s on one H200.", "r²SCAN in our DFT code: both charges' relaxations, the points of both curves, and the searches for lower electronic states (190 atoms): 814 s on 32 vCPUs (AMD EPYC 9755).", "r²SCAN relaxation of the perfect supercell, and band edges in the primitive cell, in our DFT code (190 atoms): 12 s on 32 vCPUs (AMD EPYC)."]}